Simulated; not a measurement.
{"formula": "Na2CdGe2S6", "space_group": "Cc", "property": "an insulator's quasiparticle gap, as photoemission measures it", "method": {"name": "a repeat of G₀W₀, starting from the crystal as relaxed in r²SCAN", "program": "VASP 6.6.1", "settings": {"start": "r²SCAN"}, "as_run": ["G₀W₀ was repeated only on a coarser k-mesh and with the smaller bases, with no estimate of the repeat's own error. The corrections for finer meshes and for the largest basis are our DFT code's in both results, and are unchecked."], "by_quantity": ["band gap, least direct gap: G₀W₀ from r²SCAN"], "the_first_calculation_in_general": "One step of many-body perturbation theory corrects a starting functional's band edges for screened exchange and correlation. Excitons, phonons and spin–orbit coupling, which usually lower absorption edges, are left out. Started from r²SCAN it averaged 0.1 eV above 24 simple solids' measured gaps, and started from HSE06 0.3, scattering by 0.2. From r²SCAN, shallow filled d levels left gaps too narrow, by 1.4 eV in CuCl and 0.5 in ZnO, probably partly because our basis is incomplete. Our DFT code calculates the quasiparticle levels. Our own scripts extrapolate them in plane waves and k-points, interpolate the corrections onto the crystal's denser bands, and for heavy atoms may estimate spin–orbit coupling from its effect in r²SCAN."}, "notes": ["VASP repeated G₀W₀ from r²SCAN on the ground state's structure, with its own PAW files, on 3 k-points. VASP also repeated the runs that extrapolate the basis, up to a cutoff of 165 eV in the screening, on a coarse mesh. The corrections for finer meshes and higher cutoffs are our DFT code's."], "caution": "Some of these results are doubtful; see the notes after them.", "values": {"band_gap_by_G₀W₀_from_r²SCAN_in_eV": 4.09, "least_direct_gap_by_G₀W₀_from_r²SCAN_in_eV": 4.09, "excess_of_the_least_direct_gap_over_the_band_gap_by_G₀W₀_from_r²SCAN_in_eV": 0}, "structure": {"cell": {"a": 7.338, "b": 12.692, "c": 11.657, "beta": 98.74}, "sites": [["Na", "4a", 0, 0.0091, 0], ["Na", "4a", 0.109, 0.3001, 0.6366], ["Cd", "4a", 0.1693, 0.2503, 0.2895], ["Ge", "4a", 0.0419, 0.6385, 0.512], ["Ge", "4a", 0.3565, 0.0234, 0.7637], ["S", "4a", 0.0962, 0.0553, 0.2746], ["S", "4a", 0.1125, 0.4327, 0.8468], ["S", "4a", 0.304, 0.3417, 0.1265], ["S", "4a", 0.3497, 0.1864, 0.8159], ["S", "4a", 0.3707, 0.2804, 0.485], ["S", "4a", 0.3908, -0.0012, 0.575]], "relaxed_in": "r²SCAN", "starting_structure": "a measured one from the Crystallography Open Database"}, "notes_on_the_results": {"notes": ["Band gap by G₀W₀: 4.09 eV with VASP's runs in place of those of our DFT code, against 4.07 from our DFT code alone.", "G₀W₀ was repeated only on a coarser k-mesh and with the smaller bases, with no estimate of the repeat's own error. The corrections for finer meshes and for the largest basis are our DFT code's in both results, and are unchecked."]}, "run_times": {"this_calculation": ["VASP, G₀W₀@r²SCAN quasiparticle energies with their ground state (22 atoms, 3 k-points, 1,344 bands, 100 eV screening cutoff): 34 min on 16 vCPUs (AMD EPYC).", "VASP, G₀W₀@r²SCAN quasiparticle energies with their ground state, 2 runs (22 atoms, 3 k-points): 36 min (2,700 bands, 165 eV screening cutoff) and 58 min (1,440 bands, 105 eV screening cutoff) on 60 vCPUs (Intel Xeon).", "Together these used 103 vCPU-hours."]}}